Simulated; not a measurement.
{"material": "amorphous Ga₀.₉Sr₀.₁O₁.₄₅ on GaN", "family": "amorphous insulators on GaN and silicon carbide", "design": {"channel": "GaN", "host": "Ga", "guest": "Sr", "share": 0.1, "nitrogen": 0}, "what": "band alignment of amorphous Ga₀.₉Sr₀.₁O₁.₄₅ on GaN(0001)", "method": "The line-up is the mean of 10 stacks in r²SCAN, and the insulator's edges are the median of 6 vibrating cells in dielectric-dependent PBE0. All were quenched with the learned potential PET-MAD. The channel's edges are HSE06's, with spin–orbit coupling. The code is our DFT code, but for the channel's lattice and spin–orbit shift and the permittivity, which are VASP's. The interfaces are abrupt, with no interlayer. A stack has a gap if r²SCAN gives it over 0.3 eV at its one k-point. The others are averaged in, and the barriers are unsound if they are the majority. The optical permittivity is from r²SCAN in VASP.", "check_against_measurements": {"summary": "Barriers for holes were compared with 18 photoemission values from three groups, mostly of simple oxides on GaN. A change of insulator within one group's values was 0.63 eV off, against 1.03 eV for predicting no change, but among the metal oxides alone it was hardly better than predicting no change. Barriers for electrons failed the same check (1.6 eV off, no better than no change), and oxynitrides, the interface's own dipole and the other properties are unchecked.", "properties": {"barrier for holes": {"bar": "missed, with an error in a change of 0.63 eV, where 0.5 was allowed and predicting no change gives 1.03", "least_change_taken_as_resolved": "0.65 eV"}}, "failed": {"barrier for electrons": "an error in a change of 1.63 eV, against a bar of 0.50 and 1.60 for predicting no change"}}, "known_limit": "Against 12 measured cases on GaN and SiC, ten of this method's conduction edges were within about 0.8 eV, as often high as low. MgO's was about 3 eV too low, and that of an oxide of Al and Ti 1.5 eV too high. So a change in the barrier for electrons between insulators was no better than predicting none.", "caveats": ["By our own rule, a cell is partly crystallised if its cations' strongest Bragg peak is over half a perfect crystal's. Glassy ones have 0.15 to 0.4 of it, and some lie between.", "The hybrid's gaps of these glasses can miss those of real films by about 2 eV either way. Silica's is 9.9 eV against a measured 8.9 (Afanas'ev and Stesmans, 2000), and MgO's barriers on GaN are 2.3 eV for holes and 0.1 for electrons, against a measured 1.2 and 2.8 (Supardan and colleagues, 2019)."], "against_photoemission": "This very pair wasn't compared. In the check's Ga₂O₃ on GaN, the insulator's conduction edge over the channel's valence edge is 0.38 eV below one group's measured value, and the barrier for holes is within 0.1 eV of one group's measured value. This design may miss by another amount.", "percent_of_stacks_with_a_gap": 100.0, "channel_gap_ev": 3.154, "values": {"electron_barrier_ev": 0.605, "hole_barrier_ev": 1.127, "insulator_gap_ev": 4.886, "density_g_cm3": 4.757, "optical_permittivity": 3.257}, "standard_errors_of_sampling": {"electron_barrier_ev": 0.106, "hole_barrier_ev": 0.099, "insulator_gap_ev": 0.078, "density_g_cm3": 0.074, "optical_permittivity": 0.048}, "partly_crystallised_but_counted_with_the_rest": {"stacks": "0 of 10", "cells_of_the_glass": "0 of 6"}, "definitions": "The barrier for holes is the channel's valence edge less the insulator's, and that for electrons is the insulator's conduction edge less the channel's. By our own rule, the glass's valence edge passes over one filled level for every 20 anions, which in oxides usually puts it 0.2 to 0.7 eV under the highest, and with nitrogen can put it further. Its conduction edge passes over up to as many empty levels that are spread over fewer than ten atoms.", "run_times": ["r²SCAN and HSE06 on the channel's crystal in our DFT code (4 atoms): 11 s on 16 vCPUs (Intel Xeon).", "melt, quench and vibrations of the glass with PET-MAD, 6 runs (120 atoms): 3,302 to 3,759 s each on 4 vCPUs (AMD EPYC).", "r²SCAN relaxation of the glass in our DFT code, 6 runs (120 atoms): 122 to 417 s each on 16 vCPUs (AMD EPYC, Intel Xeon).", "levels of the glass in our DFT code, once with HSE06 and twice with dielectric-dependent PBE0, 6 runs (120 atoms): 398 to 7,417 s each on 16 vCPUs (AMD EPYC, Intel Xeon).", "melt and quench of the insulator on the channel with PET-MAD, 10 runs (302 atoms): 1,007 to 2,652 s each on 16 vCPUs (AMD EPYC, Intel Xeon).", "r²SCAN relaxation of the stack in our DFT code, 10 runs (392 atoms): 296 to 719 s each on 16 vCPUs (AMD EPYC, Intel Xeon)."]}